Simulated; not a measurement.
{"formula": "Ag5ICl8", "space_group": "I-4m2", "property": "orbital make-up of the electronic states", "method": {"name": "r²SCAN+rVV10, with Löwdin's projections of the states", "program": "our DFT code", "known_error": "In our tests on 61 crystals, our DFT code and VASP agreed within 0.05 eV on a centre and 1 point on a share nine times in ten, but another choice of orbitals often changes a share by 10 to 60% of itself, and typically moves a centre by 0.1 eV, or by 0.3 for an early metal's d and 0.7 for a metal's p."}, "notes": ["Our DFT code projects the states on free atoms' orbitals, made orthogonal by Löwdin's method, and our own script averages over energy, so counts and shares are approximate.", "A shell's centre is the mean energy of the middle 80% of its filled states, over all its element's atoms, and its marks are the means around their 10% and 90% points. Its count includes its share of the bonds, so a formally empty shell has one too.", "Energies are from the valence-band top, and states are counted down to −12 eV, or −17 for I 5p and Cl 3p. A shell may have gaps between its marks, so its centre is a mean and needn't be a level. Weight in a distant band can pull a mark far out, and the centre too.", "The shares of the highest filled and the lowest empty state are means over any states that are degenerate with them. Those within 0.3 eV can differ, since a flatter band nearby can outweigh that state.", "The rest of the states lies in shells that aren't named, such as most elements' outer s, or in no orbital, as between the atoms. Most metals' empty p shells aren't projected on, so their neighbours' counts and shares take in part of that weight.", "These states are calculated without spin–orbit coupling, which would split I 5p.", "The remaining notes are on the crystal's structure and ground state.", "The gap of a halide in r²SCAN+rVV10 is typically 25 to 35% too narrow, by our tests.", "With spin–orbit coupling a gap in r²SCAN+rVV10 is usually too narrow, so it needn't be nearer the real one than the gap without."], "structure": {"cell": {"a": 10.953, "c": 5.955}, "sites": [["Ag", "2a", 0, 0, 0], ["Ag", "8h", 0.339, 0.839, 0.25], ["I", "2c", 0, 0.5, 0.25], ["Cl", "8h", 0.1653, 0.6653, 0.25], ["Cl", "8i", 0.186, 0, 0.2706]], "relaxed_in": "r²SCAN+rVV10", "starting_structure": "a calculated one from the Alexandria database"}, "values": {"filled_shells": {"Ag 4d": {"electrons_per_atom": 9.8, "centre_eV": -2.4, "lower_mark_eV": -4.1, "upper_mark_eV": -0.9}, "I 5p": {"electrons_per_atom": 4.1, "centre_eV": null, "lower_mark_eV": null, "upper_mark_eV": -1.2}, "Cl 3p": {"electrons_per_atom": 5.5, "centre_eV": -2.97, "lower_mark_eV": -5.1, "upper_mark_eV": -0.9}}, "shares_within_0.3_eV_of_the_valence_band_top_percent": {"Cl 3p": 49, "Ag 4d": 45, "I 5p": 1, "the rest": 5}, "shares_within_0.3_eV_of_the_conduction_band_bottom_percent": {"Cl 3p": 44, "I 5p": 42, "Ag 4d": 6, "the rest": 8}, "shares_of_the_highest_filled_state_percent": {"Cl 3p": 50, "Ag 4d": 46, "the rest": 4}, "shares_of_the_lowest_empty_state_percent": {"I 5p": 45, "Cl 3p": 41, "Ag 4d": 4, "the rest": 11}}, "ground_state": {"method": "r²SCAN+rVV10", "program": "our DFT code", "energy_above_hull_meV_per_atom": 86, "magnetic_order": "none"}, "notes_on_the_results": {"notes": ["Part of I 5p lies far down, among the s bands, which pull its lower mark down to −8.9 eV, and can pull its centre too, which comes out at −4.46 eV, so neither is given as a value.", "The remaining notes are on the crystal's structure and ground state.", "The crystal's relaxation began in space group I-4 with 14 atoms in the primitive cell, and ended within 0.03 Å of the higher symmetry of space group I-4m2."]}, "run_times": {"this_property": ["Our DFT code, r²SCAN+rVV10 single point with density of states (14 atoms, 5×5×5 k-mesh, 11×11×11 k-mesh for the density of states): 2.0 min on 16 vCPUs (Intel Xeon)."]}}